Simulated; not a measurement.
{"material": "amorphous Al₀.₅Sn₀.₅O₁.₀₇N₀.₄₆ on Si", "family": "amorphous insulators on silicon, germanium and other cubic channels", "design": {"channel": "Si", "host": "Al", "guest": "Sn", "share": 0.5, "nitrogen": 0.3}, "what": "one periodic stack of amorphous Al₀.₅Sn₀.₅O₁.₀₇N₀.₄₆ and Si(001), with two interfaces", "formula": "Al27Sn27N29O67Si88", "method": "A stack is periodic, with two abrupt interfaces on Si(001), and has no native oxide, interlayer, hydrogen or fixed charge. The insulator has just enough extra anions to take the electrons of the faces' cut bonds. The insulator was melted and quenched between the faces by the learned potential PET-MAD, with every mass set to 25 u, under restraints that keep the channel whole, its back bonds free of anions, the anions apart and the film unpolarised. Then r²SCAN relaxed it for up to about eight steps at one k-point, with the channel's inner planes held, and lined up the two sides by the potentials at their atoms. The insulator's edges are medians over 6 cells of the glass alone, which PET-MAD quenched and r²SCAN relaxed. They are from PBE0 with 1/ε∞ of exact exchange, in one snapshot of PET-MAD's zero-point and 300 K vibrations. The channel's edges are HSE06's at r²SCAN's lattice, with the valence edge raised as spin–orbit coupling raises r²SCAN's. The code is our DFT code, but for the channel's lattice and spin–orbit shift and the glass's ε∞, which are VASP's.", "check_against_measurements": {"summary": "This method failed its check, against internal photoemission from one group on 12 channels and photoemission from seven groups on silicon. Between channels, a change in the insulator's conduction edge over the channel's valence edge was 0.68 eV off (root mean square), where 0.5 was allowed and predicting no change gives 0.70. A change of insulator was 0.69 eV off for electrons, against 0.64, and 0.87 for holes, against 0.92. Without silica, both were about twice as far off as predicting no change. Against internal photoemission, the conduction edges of insulators other than silica lay 0.5 eV too low on silicon, on average, and 0.5 eV too high on germanium. Barriers for holes were 0.7 eV too high on average, and Al₂O₃'s and HfO₂'s on silicon 0.9 to 2.3 eV too high. Nine of the alloy channels weren't compared, SiGe among them. The channel's gap, which the barrier for electrons subtracts, is unchecked, as are the density, the permittivity and the bonds.", "properties": {}}, "caveats": ["The potential feels no long-range field, and it sets where the ions near the interface end up, and so the interface's dipole. Melting eight pairs again in r²SCAN moved their mean barriers by up to 0.7 eV, and the standard errors leave that out.", "A stack has a gap if r²SCAN gives it over 0.3 eV at its one k-point. The others are averaged in, and the mean is unsound if they are the majority.", "By our own rule, a cell is partly crystallised if its cations' strongest Bragg peak is over half a perfect crystal's. Glassy ones have 0.15 to 0.4 of it, and some lie between.", "The hybrid's gaps of these glasses can miss those of real films by about 2 eV either way. Silica's is 9.9 eV against a measured 8.9 (Afanas'ev and Stesmans, 2000)."], "against_photoemission": "This very pair wasn't compared. In the check's Al₂O₃ on Si, the insulator's conduction edge over the channel's valence edge is 1.37 eV below the median of 4 series of measurements (whose values span 0.6 eV), and the barrier for holes is 1.87 eV above the median of 6 series of measurements (whose values span 1.0 eV). In the check's Al₂Hf₂O₇ on Si, the insulator's conduction edge over the channel's valence edge is 0.76 eV below one group's measured value, and the barrier for holes is 1.77 eV above one group's measured value. In the check's AlLaO₃ on Si, the insulator's conduction edge over the channel's valence edge is within 0.1 eV of one group's measured value, and the barrier for holes is 0.36 eV above what follows from that group's gap of the insulator. Nitrogen moves the valence edge, and this design may miss by another amount.", "this_stack": {"electron_barrier_ev": null, "hole_barrier_ev": null, "r2scan_gap_at_one_k_point_ev": 0.019}, "mean_of_all_stacks": {"electron_barrier_ev": null, "hole_barrier_ev": null, "percent_with_a_gap": 10.0}, "partly_crystallised": false, "strongest_bragg_peak_of_the_cations": 0.195, "mean_atom_of_the_channel_faces": {"bonds_to_insulator_anions": 2.0, "bonds_to_insulator_cations": 0.0, "bonds_along_the_face": 0.0, "share_with_under_four_bonds": 0.062}, "largest_force_left_ev_angstrom": 0.116, "quench_ps": 14.4, "structure_from_learned_potential": {"lattice_angstrom": [[10.88, 0.0, 0.0], [0.0, 10.88, 0.0], [0.0, 0.0, 32.123]], "sites_fractional": [["Si", 0.0055, 0.9766, 0.4369], ["Si", 0.2814, 0.2795, 0.4166], ["Si", 0.9871, 0.4733, 0.4264], ["Si", 0.2822, 0.7602, 0.423], ["Si", 0.4633, 0.9911, 0.4194], ["Si", 0.7684, 0.2767, 0.4235], ["Si", 0.488, 0.4864, 0.4243], ["Si", 0.7802, 0.7725, 0.4284], ["Si", 0.1285, 0.3829, 0.3783], ["Si", 0.3683, 0.1264, 0.3732], ["Si", 0.1275, 0.871, 0.385], ["Si", 0.3833, 0.6224, 0.3787], ["Si", 0.6328, 0.385, 0.3791], ["Si", 0.8886, 0.1222, 0.3884], ["Si", 0.6293, 0.8796, 0.3853], ["Si", 0.881, 0.6252, 0.3847], ["Si", 0.0019, 0.2475, 0.3403], ["Si", 0.2409, 0.9945, 0.3376], ["Si", 0.0021, 0.7505, 0.3408], ["Si", 0.2521, 0.5059, 0.337], ["Si", 0.5062, 0.2542, 0.3378], ["Si", 0.7557, 0.0049, 0.3422], ["Si", 0.5083, 0.7539, 0.3396], ["Si", 0.7565, 0.5089, 0.3384], ["Si", 0.125, 0.125, 0.2964], ["Si", 0.375, 0.375, 0.2964], ["Si", 0.125, 0.625, 0.2964], ["Si", 0.375, 0.875, 0.2964], ["Si", 0.625, 0.125, 0.2964], ["Si", 0.875, 0.375, 0.2964], ["Si", 0.625, 0.625, 0.2964], ["Si", 0.875, 0.875, 0.2964], ["Si", 0.0, 0.0, 0.254], ["Si", 0.25, 0.25, 0.254], ["Si", 0.0, 0.5, 0.254], ["Si", 0.25, 0.75, 0.254], ["Si", 0.5, 0.0, 0.254], ["Si", 0.75, 0.25, 0.254], ["Si", 0.5, 0.5, 0.254], ["Si", 0.75, 0.75, 0.254], ["Si", 0.125, 0.375, 0.2117], ["Si", 0.375, 0.125, 0.2117], ["Si", 0.125, 0.875, 0.2117], ["Si", 0.375, 0.625, 0.2117], ["Si", 0.625, 0.375, 0.2117], ["Si", 0.875, 0.125, 0.2117], ["Si", 0.625, 0.875, 0.2117], ["Si", 0.875, 0.625, 0.2117], ["Si", 0.0, 0.25, 0.1693], ["Si", 0.25, 0.0, 0.1693], ["Si", 0.0, 0.75, 0.1693], ["Si", 0.25, 0.5, 0.1693], ["Si", 0.5, 0.25, 0.1693], ["Si", 0.75, 0.0, 0.1693], ["Si", 0.5, 0.75, 0.1693], ["Si", 0.75, 0.5, 0.1693], ["Si", 0.125, 0.125, 0.127], ["Si", 0.375, 0.375, 0.127], ["Si", 0.125, 0.625, 0.127], ["Si", 0.375, 0.875, 0.127], ["Si", 0.625, 0.125, 0.127], ["Si", 0.875, 0.375, 0.127], ["Si", 0.625, 0.625, 0.127], ["Si", 0.875, 0.875, 0.127], ["Si", 0.0008, 0.9967, 0.0829], ["Si", 0.253, 0.2508, 0.0827], ["Si", 0.0061, 0.4975, 0.0828], ["Si", 0.2438, 0.7537, 0.083], ["Si", 0.4981, 0.9966, 0.0847], ["Si", 0.7533, 0.2458, 0.0845], ["Si", 0.502, 0.4891, 0.082], ["Si", 0.7509, 0.7473, 0.0847], ["Si", 0.1253, 0.3681, 0.0381], ["Si", 0.3786, 0.1202, 0.0409], ["Si", 0.1169, 0.8722, 0.036], ["Si", 0.3645, 0.6182, 0.0444], ["Si", 0.6312, 0.354, 0.0375], ["Si", 0.8695, 0.1178, 0.0411], ["Si", 0.6124, 0.8612, 0.0433], ["Si", 0.8842, 0.6305, 0.042], ["Si", 0.0148, 0.212, 0.9953], ["Si", 0.237, 0.0155, 0.9967], ["Si", 0.9472, 0.7879, 0.9905], ["Si", 0.2477, 0.5095, 0.9942], ["Si", 0.5342, 0.1933, 0.9926], ["Si", 0.7298, 0.9911, 0.0018], ["Si", 0.5185, 0.6978, 0.0014], ["Si", 0.7567, 0.5012, 0.0035], ["Sn", 0.2195, 0.7698, 0.7633], ["O", 0.1738, 0.3545, 0.8229], ["O", 0.3622, 0.149, 0.5962], ["Al", 0.2981, 0.3956, 0.796], ["Al", 0.578, 0.7784, 0.8627], ["N", 0.4144, 0.3493, 0.4349], ["Al", 0.7583, 0.7008, 0.6981], ["Al", 0.1388, 0.7473, 0.5802], ["N", 0.1716, 0.6863, 0.7068], ["Al", 0.9993, 0.9585, 0.603], ["O", 0.1984, 0.23, 0.4539], ["Sn", 0.7584, 0.4246, 0.5709], ["O", 0.3277, 0.374, 0.7423], ["O", 0.6963, 0.4907, 0.5193], ["Al", 0.1618, 0.1327, 0.9204], ["Sn", 0.7582, 0.1923, 0.6273], ["N", 0.8808, 0.8821, 0.4474], ["O", 0.967, 0.7592, 0.8634], ["Sn", 0.69, 0.9302, 0.6462], ["N", 0.4675, 0.6993, 0.9516], ["O", 0.6688, 0.2444, 0.4602], ["O", 0.1997, 0.6999, 0.6288], ["N", 0.6221, 0.1026, 0.6657], ["Al", 0.0894, 0.6939, 0.9078], ["N", 0.5511, 0.1355, 0.8576], ["Sn", 0.8118, 0.2099, 0.8106], ["N", 0.078, 0.1287, 0.7363], ["O", 0.0594, 0.0787, 0.8847], ["Al", 0.6791, 0.1639, 0.5181], ["Sn", 0.0878, 0.0261, 0.7898], ["Sn", 0.6348, 0.5904, 0.9294], ["O", 0.8341, 0.8919, 0.9854], ["O", 0.8759, 0.3753, 0.437], ["N", 0.7041, 0.7179, 0.8921], ["Al", 0.8509, 0.7997, 0.9019], ["Sn", 0.5636, 0.3224, 0.859], ["O", 0.5609, 0.7224, 0.8136], ["O", 0.7917, 0.6776, 0.7541], ["Sn", 0.4766, 0.8997, 0.725], ["N", 0.0919, 0.3975, 0.6931], ["O", 0.1377, 0.6543, 0.5394], ["O", 0.5694, 0.5136, 0.7618], ["Sn", 0.9348, 0.7249, 0.8035], ["Sn", 0.9598, 0.145, 0.5343], ["Al", 0.4758, 0.6396, 0.7791], ["Al", 0.5045, 0.2409, 0.4675], ["O", 0.9529, 0.4236, 0.886], ["N", 0.4591, 0.881, 0.8827], ["N", 0.7843, 0.2334, 0.5644], ["N", 0.41, 0.4775, 0.6677], ["N", 0.6383, 0.9961, 0.5229], ["O", 0.7468, 0.7611, 0.638], ["O", 0.0787, 0.9286, 0.658], ["Sn", 0.2205, 0.9781, 0.5187], ["O", 0.5799, 0.3148, 0.712], ["N", 0.8957, 0.256, 0.6625], ["O", 0.4685, 0.2275, 0.9463], ["Al", 0.3684, 0.8131, 0.9307], ["Sn", 0.0739, 0.4137, 0.9338], ["O", 0.8578, 0.5576, 0.8225], ["Al", 0.6329, 0.1586, 0.7216], ["Sn", 0.9508, 0.2651, 0.7241], ["Al", 0.8772, 0.6491, 0.6196], ["O", 0.134, 0.5772, 0.8678], ["O", 0.6552, 0.5786, 0.6765], ["Al", 0.0744, 0.7621, 0.6619], ["O", 0.779, 0.1791, 0.7471], ["Al", 0.8281, 0.3479, 0.9146], ["O", 0.9155, 0.966, 0.552], ["N", 0.1575, 0.5671, 0.9541], ["O", 0.1481, 0.909, 0.5725], ["O", 0.2105, 0.2924, 0.9168], ["Sn", 0.7541, 0.5024, 0.7747], ["Al", 0.4884, 0.3744, 0.7518], ["Sn", 0.1963, 0.0266, 0.6966], ["N", 0.6403, 0.6011, 0.993], ["O", 0.5762, 0.734, 0.5418], ["N", 0.3295, 0.9647, 0.9549], ["N", 0.0729, 0.0165, 0.4828], ["N", 0.4065, 0.73, 0.7371], ["N", 0.9521, 0.281, 0.9524], ["Sn", 0.2754, 0.3553, 0.6799], ["N", 0.2744, 0.4307, 0.5116], ["Al", 0.619, 0.6593, 0.6255], ["Al", 0.5775, 0.4334, 0.6691], ["O", 0.0547, 0.122, 0.594], ["O", 0.9449, 0.3218, 0.792], ["Sn", 0.4247, 0.4143, 0.5488], ["O", 0.267, 0.0434, 0.8273], ["Al", 0.5289, 0.8887, 0.5473], ["O", 0.5299, 0.2533, 0.5211], ["O", 0.8641, 0.4434, 0.7287], ["O", 0.3722, 0.8782, 0.4336], ["Sn", 0.4357, 0.1021, 0.8078], ["Sn", 0.0174, 0.3627, 0.6332], ["Al", 0.1845, 0.5721, 0.4974], ["O", 0.2776, 0.786, 0.8239], ["O", 0.378, 0.9102, 0.5302], ["N", 0.3594, 0.9296, 0.675], ["O", 0.6551, 0.3616, 0.6262], ["O", 0.7342, 0.592, 0.5949], ["O", 0.189, 0.3262, 0.616], ["N", 0.0434, 0.8481, 0.7745], ["O", 0.8116, 0.9526, 0.8945], ["O", 0.3533, 0.5478, 0.8014], ["O", 0.4421, 0.3018, 0.8018], ["Sn", 0.7976, 0.9276, 0.504], ["Sn", 0.4406, 0.0589, 0.639], ["O", 0.654, 0.8457, 0.7029], ["O", 0.2542, 0.9538, 0.752], ["Sn", 0.0245, 0.56, 0.7173], ["O", 0.3587, 0.4265, 0.9746], ["O", 0.9857, 0.77, 0.6057], ["O", 0.8001, 0.4745, 0.955], ["N", 0.302, 0.0358, 0.9128], ["Al", 0.2084, 0.1837, 0.5884], ["N", 0.9641, 0.7458, 0.9412], ["O", 0.8289, 0.1156, 0.4918], ["O", 0.42, 0.4052, 0.8833], ["O", 0.8426, 0.0124, 0.6278], ["O", 0.0301, 0.3055, 0.5239], ["N", 0.9251, 0.6678, 0.6773], ["O", 0.8193, 0.2138, 0.8752], ["O", 0.6744, 0.4092, 0.8981], ["O", 0.2235, 0.7942, 0.9026], ["O", 0.3041, 0.1737, 0.6788], ["O", 0.7257, 0.729, 0.4735], ["Al", 0.1794, 0.2951, 0.5034], ["O", 0.4745, 0.0872, 0.4568], ["O", 0.474, 0.7124, 0.6323], ["O", 0.2249, 0.1626, 0.534], ["O", 0.0583, 0.5852, 0.7802], ["O", 0.9134, 0.0584, 0.8188], ["N", 0.6266, 0.076, 0.97], ["O", 0.6834, 0.3474, 0.8078], ["Al", 0.2874, 0.9122, 0.8642], ["Al", 0.3617, 0.3418, 0.9295], ["Sn", 0.3245, 0.6216, 0.863], ["Sn", 0.3435, 0.662, 0.6715], ["Sn", 0.5025, 0.0473, 0.9147], ["O", 0.0595, 0.5179, 0.4662], ["O", 0.5315, 0.5647, 0.4639], ["O", 0.2454, 0.6869, 0.4635], ["N", 0.1282, 0.1133, 0.9769], ["Al", 0.9048, 0.0665, 0.8771], ["N", 0.5237, 0.0637, 0.7538], ["Al", 0.6273, 0.6305, 0.5036], ["O", 0.9305, 0.4905, 0.6006], ["O", 0.5529, 0.9435, 0.6032], ["Sn", 0.028, 0.458, 0.8298]]}, "structure_after_r2scan": {"lattice_angstrom": [[10.88, 0.0, 0.0], [0.0, 10.88, 0.0], [0.0, 0.0, 32.123]], "sites_fractional": [["Si", 0.014, 0.9686, 0.4361], ["Si", 0.2743, 0.2812, 0.4201], ["Si", 0.9849, 0.4789, 0.4281], ["Si", 0.2817, 0.7615, 0.4249], ["Si", 0.4612, 0.9923, 0.4208], ["Si", 0.7704, 0.2794, 0.4245], ["Si", 0.4848, 0.4856, 0.4276], ["Si", 0.7762, 0.7824, 0.4285], ["Si", 0.1259, 0.3857, 0.3798], ["Si", 0.3632, 0.1293, 0.3755], ["Si", 0.1294, 0.8666, 0.3827], ["Si", 0.3838, 0.6228, 0.38], ["Si", 0.6303, 0.3863, 0.3798], ["Si", 0.8886, 0.1241, 0.3875], ["Si", 0.6272, 0.8852, 0.3848], ["Si", 0.8784, 0.6302, 0.3858], ["Si", 0.0028, 0.2496, 0.3406], ["Si", 0.2432, 0.996, 0.3378], ["Si", 0.0008, 0.748, 0.3402], ["Si", 0.2523, 0.5054, 0.3382], ["Si", 0.504, 0.253, 0.339], ["Si", 0.7559, 0.0065, 0.3418], ["Si", 0.5079, 0.7547, 0.3403], ["Si", 0.756, 0.5089, 0.3394], ["Si", 0.125, 0.125, 0.2964], ["Si", 0.375, 0.375, 0.2964], ["Si", 0.125, 0.625, 0.2964], ["Si", 0.375, 0.875, 0.2964], ["Si", 0.625, 0.125, 0.2964], ["Si", 0.875, 0.375, 0.2964], ["Si", 0.625, 0.625, 0.2964], ["Si", 0.875, 0.875, 0.2964], ["Si", 0.0, 0.0, 0.254], ["Si", 0.25, 0.25, 0.254], ["Si", 0.0, 0.5, 0.254], ["Si", 0.25, 0.75, 0.254], ["Si", 0.5, 0.0, 0.254], ["Si", 0.75, 0.25, 0.254], ["Si", 0.5, 0.5, 0.254], ["Si", 0.75, 0.75, 0.254], ["Si", 0.125, 0.375, 0.2117], ["Si", 0.375, 0.125, 0.2117], ["Si", 0.125, 0.875, 0.2117], ["Si", 0.375, 0.625, 0.2117], ["Si", 0.625, 0.375, 0.2117], ["Si", 0.875, 0.125, 0.2117], ["Si", 0.625, 0.875, 0.2117], ["Si", 0.875, 0.625, 0.2117], ["Si", 0.0, 0.25, 0.1693], ["Si", 0.25, 0.0, 0.1693], ["Si", 0.0, 0.75, 0.1693], ["Si", 0.25, 0.5, 0.1693], ["Si", 0.5, 0.25, 0.1693], ["Si", 0.75, 0.0, 0.1693], ["Si", 0.5, 0.75, 0.1693], ["Si", 0.75, 0.5, 0.1693], ["Si", 0.125, 0.125, 0.127], ["Si", 0.375, 0.375, 0.127], ["Si", 0.125, 0.625, 0.127], ["Si", 0.375, 0.875, 0.127], ["Si", 0.625, 0.125, 0.127], ["Si", 0.875, 0.375, 0.127], ["Si", 0.625, 0.625, 0.127], ["Si", 0.875, 0.875, 0.127], ["Si", 0.9994, 0.9978, 0.0833], ["Si", 0.2511, 0.2523, 0.0838], ["Si", 0.0044, 0.4997, 0.0835], ["Si", 0.242, 0.7559, 0.0839], ["Si", 0.4964, 0.9987, 0.0853], ["Si", 0.7519, 0.2471, 0.0851], ["Si", 0.5014, 0.4903, 0.0831], ["Si", 0.7504, 0.7495, 0.0853], ["Si", 0.1216, 0.3685, 0.0396], ["Si", 0.3772, 0.1249, 0.0422], ["Si", 0.115, 0.8733, 0.0366], ["Si", 0.3636, 0.6206, 0.0466], ["Si", 0.6293, 0.3571, 0.0389], ["Si", 0.8674, 0.1194, 0.0421], ["Si", 0.6114, 0.8643, 0.0447], ["Si", 0.8856, 0.6349, 0.0427], ["Si", 0.0113, 0.2149, 0.9974], ["Si", 0.2347, 0.0213, 0.9992], ["Si", 0.9463, 0.7917, 0.9909], ["Si", 0.2475, 0.5084, 0.9985], ["Si", 0.5323, 0.1987, 0.995], ["Si", 0.7284, 0.9936, 0.0032], ["Si", 0.517, 0.7023, 0.0045], ["Si", 0.7545, 0.506, 0.0068], ["Sn", 0.2154, 0.7957, 0.7654], ["O", 0.1675, 0.3836, 0.8275], ["O", 0.3633, 0.1872, 0.5995], ["Al", 0.2917, 0.413, 0.7987], ["Al", 0.5799, 0.789, 0.8651], ["N", 0.4098, 0.349, 0.437], ["Al", 0.7509, 0.726, 0.7009], ["Al", 0.1314, 0.7639, 0.5827], ["N", 0.1669, 0.7079, 0.7097], ["Al", 0.0012, 0.9801, 0.6075], ["O", 0.1903, 0.2407, 0.4586], ["Sn", 0.7496, 0.4499, 0.5749], ["O", 0.3193, 0.3846, 0.7453], ["O", 0.708, 0.5106, 0.5208], ["Al", 0.1582, 0.1387, 0.922], ["Sn", 0.7494, 0.2166, 0.6319], ["N", 0.8781, 0.8913, 0.4484], ["O", 0.9346, 0.8174, 0.8563], ["Sn", 0.6866, 0.9535, 0.6489], ["N", 0.47, 0.7072, 0.9542], ["O", 0.669, 0.245, 0.4608], ["O", 0.1904, 0.7148, 0.6317], ["N", 0.6135, 0.1243, 0.6672], ["Al", 0.108, 0.695, 0.9197], ["N", 0.5596, 0.1559, 0.8597], ["Sn", 0.7972, 0.2291, 0.8148], ["N", 0.0666, 0.1453, 0.7405], ["O", 0.0504, 0.0942, 0.886], ["Al", 0.681, 0.1826, 0.5193], ["Sn", 0.0643, 0.0482, 0.7968], ["Sn", 0.6377, 0.6044, 0.9328], ["O", 0.831, 0.8913, 0.9877], ["O", 0.8754, 0.3783, 0.4391], ["N", 0.7049, 0.73, 0.895], ["Al", 0.8491, 0.8203, 0.903], ["Sn", 0.5588, 0.3437, 0.862], ["O", 0.5599, 0.7354, 0.8158], ["O", 0.7815, 0.7018, 0.7566], ["Sn", 0.4619, 0.9257, 0.7269], ["N", 0.0852, 0.4176, 0.6966], ["O", 0.1306, 0.6735, 0.5411], ["O", 0.5636, 0.5327, 0.7631], ["Sn", 0.9238, 0.7518, 0.8014], ["Sn", 0.9471, 0.182, 0.5465], ["Al", 0.4708, 0.6592, 0.7804], ["Al", 0.5036, 0.2396, 0.468], ["O", 0.9505, 0.4388, 0.8899], ["N", 0.4646, 0.8938, 0.886], ["N", 0.7767, 0.2581, 0.5693], ["N", 0.4036, 0.4995, 0.6731], ["N", 0.6513, 0.0123, 0.5248], ["O", 0.7422, 0.7834, 0.642], ["O", 0.0728, 0.9474, 0.6615], ["Sn", 0.2187, 0.9902, 0.5217], ["O", 0.5734, 0.3354, 0.7144], ["N", 0.8863, 0.2812, 0.6669], ["O", 0.4695, 0.2352, 0.9483], ["Al", 0.3776, 0.8267, 0.9341], ["Sn", 0.0695, 0.4176, 0.9378], ["O", 0.8532, 0.5816, 0.8251], ["Al", 0.6277, 0.1794, 0.7233], ["Sn", 0.9429, 0.2854, 0.7288], ["Al", 0.8699, 0.6718, 0.623], ["O", 0.1215, 0.6074, 0.8708], ["O", 0.6485, 0.6015, 0.6799], ["Al", 0.0679, 0.7817, 0.6648], ["O", 0.7709, 0.2037, 0.75], ["Al", 0.8247, 0.3616, 0.9179], ["O", 0.9255, 0.9972, 0.5556], ["N", 0.1577, 0.5691, 0.9582], ["O", 0.1484, 0.9263, 0.577], ["O", 0.2069, 0.2985, 0.9207], ["Sn", 0.7461, 0.5262, 0.7785], ["Al", 0.4804, 0.3943, 0.7538], ["Sn", 0.1882, 0.0491, 0.7007], ["N", 0.6382, 0.6054, 0.996], ["O", 0.5709, 0.7495, 0.5399], ["N", 0.3295, 0.9757, 0.9576], ["N", 0.0887, 0.995, 0.4796], ["N", 0.402, 0.7517, 0.739], ["N", 0.9474, 0.2866, 0.9549], ["Sn", 0.2682, 0.3758, 0.6827], ["N", 0.2692, 0.4441, 0.516], ["Al", 0.613, 0.682, 0.6299], ["Al", 0.5706, 0.456, 0.6728], ["O", 0.0541, 0.1478, 0.6025], ["O", 0.9378, 0.336, 0.7975], ["Sn", 0.4314, 0.4343, 0.5453], ["O", 0.2852, 0.0594, 0.832], ["Al", 0.5347, 0.9054, 0.5466], ["O", 0.5305, 0.2642, 0.5213], ["O", 0.8601, 0.4654, 0.7342], ["O", 0.3736, 0.8772, 0.4352], ["Sn", 0.4417, 0.1217, 0.8104], ["Sn", 0.0108, 0.3828, 0.637], ["Al", 0.1772, 0.5831, 0.5005], ["O", 0.2734, 0.8046, 0.8267], ["O", 0.3818, 0.9419, 0.5362], ["N", 0.3509, 0.9517, 0.6749], ["O", 0.6485, 0.3864, 0.6297], ["O", 0.7261, 0.618, 0.5979], ["O", 0.1834, 0.354, 0.6194], ["N", 0.0399, 0.8715, 0.773], ["O", 0.8027, 0.9748, 0.9052], ["O", 0.3467, 0.5664, 0.8011], ["O", 0.4392, 0.3224, 0.8048], ["Sn", 0.8154, 0.9579, 0.5046], ["Sn", 0.4347, 0.0732, 0.6372], ["O", 0.6465, 0.87, 0.7054], ["O", 0.2684, 0.9727, 0.7525], ["Sn", 0.0205, 0.5806, 0.7202], ["O", 0.3583, 0.4287, 0.9781], ["O", 0.9794, 0.791, 0.6085], ["O", 0.8028, 0.4838, 0.9585], ["N", 0.3028, 0.0441, 0.9164], ["Al", 0.2062, 0.211, 0.592], ["N", 0.9678, 0.7586, 0.9403], ["O", 0.8412, 0.1456, 0.4969], ["O", 0.411, 0.414, 0.8864], ["O", 0.8394, 0.0357, 0.631], ["O", 0.0311, 0.3322, 0.533], ["N", 0.9192, 0.6895, 0.6809], ["O", 0.8125, 0.2329, 0.8798], ["O", 0.6687, 0.4279, 0.9024], ["O", 0.2339, 0.7996, 0.9072], ["O", 0.2905, 0.1949, 0.6806], ["O", 0.7162, 0.7301, 0.4703], ["Al", 0.1736, 0.3103, 0.5072], ["O", 0.474, 0.0855, 0.4592], ["O", 0.4672, 0.7332, 0.6351], ["O", 0.2096, 0.1735, 0.5382], ["O", 0.0522, 0.6067, 0.7826], ["O", 0.8849, 0.0717, 0.8231], ["N", 0.6238, 0.081, 0.9727], ["O", 0.6791, 0.3755, 0.8125], ["Al", 0.2948, 0.9284, 0.8669], ["Al", 0.3587, 0.3474, 0.9325], ["Sn", 0.3143, 0.6399, 0.8632], ["Sn", 0.3367, 0.6838, 0.6744], ["Sn", 0.5101, 0.062, 0.9158], ["O", 0.0563, 0.5219, 0.4686], ["O", 0.523, 0.557, 0.4695], ["O", 0.244, 0.6914, 0.4657], ["N", 0.1249, 0.1171, 0.979], ["Al", 0.8924, 0.0826, 0.8815], ["N", 0.5234, 0.084, 0.7558], ["Al", 0.6251, 0.6419, 0.5037], ["O", 0.9206, 0.5119, 0.6056], ["O", 0.5548, 0.9615, 0.6039], ["Sn", 0.0181, 0.4823, 0.8332]]}, "definitions": "The barrier for holes is the channel's valence edge less the insulator's, and that for electrons is the insulator's conduction edge less the channel's. By our own rule, the glass's valence edge passes over one filled level for every 20 anions, which in oxides usually puts it 0.2 to 0.7 eV under the highest, and with nitrogen can put it further. Its conduction edge passes over up to as many empty levels that are spread over fewer than ten atoms.", "notes_on_the_results": {"why_null": "Most of this design's stacks have no gap, so charge can cross their interfaces and pin the line-up. The mean barriers are left null, as are those of each stack with no gap."}, "run_times": ["r²SCAN and HSE06 on the channel's crystal in our DFT code (8 atoms): 26 s on 16 vCPUs (Intel Xeon).", "melt, quench and vibrations of the glass with PET-MAD, 6 runs (121 atoms): 2,800 to 3,407 s each on 4 vCPUs (AMD EPYC).", "r²SCAN relaxation of the glass in our DFT code, 6 runs (121 atoms): 227 to 427 s each on 16 vCPUs (AMD EPYC).", "levels of the glass in our DFT code, once with HSE06 and twice with dielectric-dependent PBE0, 6 runs (121 atoms): 263 to 874 s each on 16 vCPUs (AMD EPYC, Intel Xeon).", "melt and quench of the insulator on the channel with PET-MAD, 10 runs (238 atoms): 907 to 1,417 s each on 16 vCPUs (AMD EPYC).", "r²SCAN relaxation of the stack in our DFT code, 10 runs (238 atoms): 168 to 496 s each on 16 vCPUs (AMD EPYC, Intel Xeon)."]}